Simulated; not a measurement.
{"film": "amorphous In–Zn oxide (In:Zn = 2:1)", "defect": "an oxygen vacancy", "method": "Plane-wave PAW DFT in VASP 6.6.1, with the potentials In_d, Ga_d_GW, Zn, O and H, at 450 eV, in a periodic amorphous cell of about 72 metal atoms, made self-consistent at the one k-point (¼, ¼, ¼). Each run begins with a rough one in PBEsol, which in a charged cell gives a BRMIX warning, as it starts from neutral atoms. Every run is a single point at a structure that r²SCAN relaxed in our DFT code, in a cell that a learned potential had quenched. A defect's structure is a minimum from a search about one site. It needn't be the lowest there, nor its charge the stable one. The cell has one defect for about 100 O, and a uniform background cancels any charge. Its O are matched to the perfect film's by the least movement, which also names any vacant site, and a distance from the defect is from the nearest of that site and its H. r²SCAN and LAK are meta-GGAs, and HSE06 is a screened hybrid. A quadrupole coupling, as NMR sees it, is C_Q = eQV_zz/h, where V_zz is the largest principal value in size of the electric field gradient at the nucleus, with the atoms at rest and no spin. η is that tensor's asymmetry, from 0 to 1, and near 1 the sign of C_Q means little. Q is 2.85783 for ²H, −25.58 for ¹⁷O, 772 for ¹¹⁵In, 107 for ⁷¹Ga and 122 for ⁶⁷Zn, in mb (Pyykkö, Mol. Phys. 116, 1328, 2018), the last good to 8%. The cores are frozen, so their polarisation is left out. The atoms described are any H, any hydroxyl's O, the nearest metal to any H on metal and, where electrons are trapped, the nearby metal or pair of metals whose spheres gain most s electrons in r²SCAN. Beside an H, those must also match the metals that hold the electrons in our DFT code. If that leaves no O or no metal, the most changed one is added, which is that within 4 Å whose 1s level the defect moves most, up or down. In, Ga and Zn count as bonded to O within 2.65, 2.35 and 2.5 Å, and to H within 2.45, 2.2 and 2.25, and H to O within 1.3.", "film's_making": "The film is modelled by 8 cubic, periodic and stoichiometric cells of 168 atoms, with no surface and no hydrogen of their own. A learned potential cooled each from a melt, at 30 K/ps from 1,900 to 700 K, at no pressure. Most compositions were cooled more slowly, but those like this one then tend to crystallise. r²SCAN relaxed the cells to zero pressure, though a cube keeps a shear stress of about 1 GPa, and aged them: it put a vacancy (neutral, and +2) or a proton at each O, or a hydride beside each metal atom, relaxed, undid that and relaxed again, and kept any form that was over 0.04 eV lower with no O–O or metal–metal bond. A wider search can still find lower ones. A sputtered or ALD film isn't made so, and its structure may differ.", "known_errors": "Against PySCF's r²SCAN with all electrons in 11 small molecules, the gradients at In, Ga and Zn were on average 10 to 12% too small with the usual potentials, and 2 to 4% with semicore ones, which free the next s and p shells. With either they were about 4% too small at O, and 3% too large at H. In four cells of amorphous InGaZnO₄, semicore potentials raised In's by 10%, Ga's by 9% and Zn's by 4%. No value here is corrected for that. In five defects' cells with the usual potentials, a cutoff of 600 eV or four k-points moved an element's in r²SCAN by under 1% on average. No larger cell was tried, and no second code has repeated a film.", "lab_check": "Against seven measured couplings of Zn, Ga and O in crystalline oxides and hydroxides, r²SCAN's median miss was 20%, which misses our bar of 15%, LAK's 20% and HSE06's 18%. r²SCAN's were 20 to 26% too small at three Ga, 43% at the one Zn, and up to 17% too large at three O. With semicore potentials, which we tried afterwards, its median miss was 18%. We found none at In or H, or in a film.", "series": "Quadrupole couplings: oxygen vacancies in amorphous In–Zn oxide (In:Zn = 2:1)", "cell": {"name": "cell 6, site 112", "atoms_with_no_defect": "In48 Zn24 O96", "side_Å": 13.01, "film's_density_g/cm³": 6.48}, "charge": "+2", "metals_about_the_vacant_site_in_the_perfect_film": "In2Zn", "atoms_within_4_Å_of_the_defect_or_described_below,_by_their_numbers_in_this_cell,_xyz_in_Å": "the vacant site: 0.00 0.00 0.00; Zn 63: 0.21 1.23 0.88; O 84: -0.07 -0.67 1.43; O 139: -1.34 1.52 -0.47; In 0: 1.12 -1.83 0.09; O 165: 0.29 -0.71 -2.50; Zn 58: -1.71 -1.78 1.16; O 127: 1.93 1.94 -0.05; O 103: -0.81 -2.72 -0.37; In 21: -0.93 1.07 -2.56; Zn 59: -3.01 0.44 -0.62; O 76: 3.17 -0.81 0.23; O 106: 1.27 1.55 2.63; O 131: -2.44 -0.43 -2.43; In 34: -1.30 -2.23 -2.47; O 137: -2.36 1.05 2.54; O 97: -3.42 -1.09 0.54; O 128: -0.27 3.35 1.60; In 44: -1.04 0.06 3.73; In 10: -2.32 2.87 1.38; O 147: 2.28 -3.03 -1.23", "about_this_form": ["A wider search in r²SCAN has since found a lower form at this site and charge."], "nuclei": [{"nucleus": "¹⁷O of atom 147", "is": "the most changed O within 4 Å", "neighbours_(and_how_many_O_each_metal_has)": "In at 2.07 Å (5 O), In at 2.13 Å (5 O), In at 2.17 Å (5 O), In at 2.42 Å (6 O)", "from_the_defect_Å": 3.99, "in_the_perfect_film": "In at 2.07 Å (5 O), In at 2.13 Å (6 O), In at 2.17 Å (5 O), In at 2.25 Å (5 O)", "moved_from_there_Å": 0.15, "in_the_perfect_film_in_r²SCAN": {"C_Q_MHz": 2.1, "η": 0.43}, "C_Q_MHz": {"r²SCAN": 2.83, "LAK": 2.56, "HSE06": 3.07}, "η": {"r²SCAN": 0.52, "LAK": 0.57, "HSE06": 0.48}}, {"nucleus": "⁶⁷Zn of atom 59", "is": "the most changed metal within 4 Å", "neighbours": "O at 1.97, 1.99, 2.05, 2.09 and 2.43 Å; nearest metal In at 2.91 Å", "from_the_defect_Å": 3.1, "in_the_perfect_film": "O at 1.94, 1.96, 2.01 and 2.09 Å; nearest metal In at 2.82 Å", "moved_from_there_Å": 0.02, "in_the_perfect_film_in_r²SCAN": {"C_Q_MHz": -21.6, "η": 0.85}, "C_Q_MHz": {"r²SCAN": -15.2, "LAK": -15.5, "HSE06": -15.9}, "η": {"r²SCAN": 0.92, "LAK": 0.94, "HSE06": 0.92}}], "other_atoms_within_4_Å": {"columns": "the atom (and its neighbours), its distance from the defect in Å, C_Q in MHz in the perfect film in r²SCAN, the same here in r²SCAN, LAK and HSE06, and η here in r²SCAN", "rows": ["Zn 63 (5 O, was 4 O) 1.53 -35.9 22.9 23.4 23.0 0.11", "O 84 (In2Zn2, was In2Zn) 1.58 5.06 3.92 -3.71 4.15 0.98", "O 139 (In2Zn2, was In3Zn) 2.08 4.03 3.67 3.41 3.91 0.28", "In 0 (5 O, was 6 O) 2.15 -245 -241 -239 -258 0.87", "O 165 (In3, was In4) 2.61 2.02 2.39 2.13 2.61 0.64", "Zn 58 (4 O) 2.73 -17.2 -14.1 -14.3 -14.7 0.42", "O 127 (In3Zn) 2.74 -2.67 -2.88 -2.78 -2.96 0.61", "O 103 (In3Zn) 2.86 2.05 1.64 1.53 1.79 0.43", "In 21 (5 O) 2.93 159 -238 -237 -251 0.91", "O 76 (In4) 3.28 -2.08 -1.95 -1.89 -2.02 0.23", "O 106 (InZn3) 3.31 2.08 2.15 2.07 2.28 0.33", "O 131 (In3Zn) 3.47 3.10 2.51 -2.29 2.74 0.94", "In 34 (6 O) 3.57 -134 -149 -149 -157 0.84", "O 137 (In3) 3.62 4.86 5.52 5.09 5.83 0.75", "O 97 (InZn3) 3.63 -2.80 -2.19 -2.09 -2.31 0.79", "O 128 (In2Zn2) 3.72 -1.53 2.57 2.48 2.66 0.58", "In 44 (5 O, was 4 O) 3.88 156 -358 -357 -382 0.57", "In 10 (6 O) 3.94 -260 336 335 353 0.47"]}, "run_times": ["r²SCAN ground state, with core levels and field gradients, in VASP, 2 runs (167 to 168 atoms): 589 to 739 s each on 16 vCPUs (Intel Xeon).", "LAK ground state, with core levels and field gradients, in VASP (167 atoms): 692 s on 16 vCPUs (AMD EPYC).", "HSE06 ground state, with core levels and field gradients, in VASP (167 atoms): 2,783 s on 16 vCPUs (AMD EPYC)."]}